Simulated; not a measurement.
{"formula": "CuPdF5", "space_group": "Immm", "property": "effective masses", "method": {"name": "r²SCAN without spin–orbit coupling or phonons, as the bare bands' conductivity masses, averaged over each edge's carriers at 300 K", "program": "The DFT code and BoltzTraP2 26.3.1", "known_error": "Our tests don't cover masses that fail their checks, or that are from a gap under 0.1 eV."}, "notes": ["Carrier masses, by BoltzTraP2 on the DFT code's bands in r²SCAN without spin–orbit coupling, whose gap is 0.07 eV. They are averaged over the carriers in all of a band edge's valleys at 300 K, with one relaxation time. The figures in these notes are only a guide, and aren't given as values.", "The magnetic cell is 4 times as large as the crystal's primitive cell. That folds the bands, so the next band can be the same one, brought from another wavevector.", "The remaining notes are on the crystal's structure and ground state.", "r²SCAN can choose the wrong magnetic order, or give one to a crystal that really has none."], "caution": "Some of these results are doubtful; see the notes after them.", "structure": {"cell": {"a": 3.61, "b": 6.396, "c": 7.91}, "sites": [["Cu", "2a", 0, 0, 0], ["Pd", "2c", 0.5, 0.5, 0], ["F", "2b", 0, 0.5, 0.5], ["F", "4g", 0, 0.3105, 0], ["F", "4i", 0, 0, 0.2537]], "relaxed_in": "r²SCAN", "starting_structure": "a calculated one from the Alexandria database"}, "values": {"electron_mass_mₑ": null, "hole_mass_mₑ": null}, "ground_state": {"method": "r²SCAN", "program": "dft", "energy_above_hull_meV_per_atom": 63, "magnetic_order": "antiferromagnetic"}, "notes_on_the_results": {"notes": ["Electrons: 0.81 mₑ along c, 0.98 along b and 8.77 along a, with a harmonic mean of 1.26. Their density-of-states mass, with all bands and valleys, is 2.64 mₑ. At the edge's own wavevector, the next band of its spin lies 0.63 eV higher. Among the states within 0.1 eV of the edge, that vertical distance falls to about 0.41 eV.", "Holes: 0.15 mₑ along c, 1.48 along b and 11.1 along a, with a harmonic mean of 0.41. Their density-of-states mass, with all bands and valleys, is 2.13 mₑ. Two bands of one spin meet at the edge, to within 5 meV.", "With a gap under 0.1 eV the masses are unsure, since a slight error in the levels could close it, or change a light mass greatly.", "The remaining notes are on the crystal's structure and ground state.", "In its magnetic order, a distortion shifts atoms by up to 0.01 Å, which is averaged out in the structure that is given.", "Without a U, the gap in r²SCAN of a compound with moments on an open d shell can be several times too narrow."]}, "run_times": {"this_property": ["r²SCAN single point with band energies, 7 runs (28 atoms, 120 k-points, spin-polarised): from 16 s (bands at 1 k-point) to 1.7 min (bands at 320 k-points) on 16 vCPUs (AMD EPYC), summing to 7.2 min.", "BoltzTraP2, band interpolation and Boltzmann transport (28 atoms, 8 bands, 692 irreducible k-points): 17 s on 4 vCPUs (AMD EPYC).", "Together these used 1.9 vCPU-hours."]}}